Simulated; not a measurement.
{"formula": "Sc9ZrIn2", "space_group": "P4/mmm", "property": "orbital make-up of the electronic states", "method": {"name": "r²SCAN, with Löwdin's projections of the states", "program": "our DFT code", "known_error": "In our tests on 61 crystals, our DFT code and VASP agreed within 0.05 eV on a centre and 1 point on a share nine times in ten, but another choice of orbitals often changes a share by 10 to 60% of itself, and typically moves a centre by 0.1 eV, or by 0.3 for an early metal's d and 0.7 for a metal's p."}, "notes": ["Our DFT code projects the states on free atoms' orbitals, made orthogonal by Löwdin's method, and our own script averages over energy, so counts and shares are approximate.", "A shell's centre is the mean energy of the middle 80% of its filled states, over all its element's atoms, and its marks are the means around their 10% and 90% points. Its count includes its share of the bonds, so a formally empty shell has one too.", "Energies are from the Fermi level, and states are counted down to −17 eV. A shell may have gaps between its marks, so its centre is a mean and needn't be a level. Weight in a distant band can pull a mark far out, and the centre too.", "Densities of states are of both spins, and are converged to about 5%, except beside narrow peaks and in dips. Those at the Fermi level are averaged over about 0.1 eV, so beside a steep edge they take in its tail.", "The rest of the states lies in shells that aren't named, such as most elements' outer s, or in no orbital, as between the atoms. Most metals' empty p shells aren't projected on, so their neighbours' counts and shares take in part of that weight.", "The d shell of Sc is wide enough to take in part of the neighbours' states, so its weight in the filled states and at the Fermi level can be too high.", "These states are calculated without spin–orbit coupling, which would split In 5p.", "The remaining notes are on the crystal's structure and ground state.", "r²SCAN can give a metal moments that are too large, or that the real one lacks, and can choose the wrong order."], "caution": "The crystal's structure or ground state is in some doubt; see the notes after the results.", "structure": {"cell": {"a": 4.561, "c": 13.605}, "sites": [["Sc", "1a", 0, 0, 0], ["Sc", "2e", 0, 0.5, 0.5], ["Sc", "2g", 0, 0, 0.3384], ["Sc", "4i", 0, 0.5, 0.1673], ["Zr", "1c", 0.5, 0.5, 0], ["In", "2h", 0.5, 0.5, 0.3347]], "relaxed_in": "r²SCAN", "starting_structure": "a calculated one from the Alexandria database"}, "values": {"filled_shells": {"Sc 3d": {"electrons_per_atom": 1.8, "centre_eV": -1.0, "lower_mark_eV": -2.7, "upper_mark_eV": -0.2}, "Zr 4d": {"electrons_per_atom": 3.4, "centre_eV": -0.93, "lower_mark_eV": -2.1, "upper_mark_eV": -0.3}, "In 5s": {"electrons_per_atom": 1.3, "centre_eV": -5.84, "lower_mark_eV": -6.7, "upper_mark_eV": -3.4}, "In 5p": {"electrons_per_atom": 2.9, "centre_eV": -1.9, "lower_mark_eV": -3.6, "upper_mark_eV": -0.7}}, "states_at_the_fermi_level_per_eV_per_atom": 0.78, "mean_states_per_eV_per_atom_in_ranges_from_the_fermi_level": {"−1.5 to 0 eV": 1.1, "−0.3 to 0 eV": 0.96, "0 to 0.3 eV": 0.85, "0 to 1.5 eV": 1.28}, "shares_at_the_fermi_level_percent": {"Sc 3d": 72, "Zr 4d": 10, "In 5p": 6, "the rest": 12}, "states_at_the_fermi_level_per_eV_per_atom_of_its_element": {"Sc 3d": 0.75, "Zr 4d": 0.93, "In 5s": 0.011, "In 5p": 0.28}}, "ground_state": {"method": "r²SCAN", "program": "our DFT code", "energy_above_hull_meV_per_atom": 41, "magnetic_order": "antiferromagnetic", "kind_of_order_is_decided_in_this_method": false}, "notes_on_the_results": {"notes": ["Within 1.5 eV of the Fermi level the density of states, per eV and atom and averaged over about 0.1 eV, is highest (1.68) at +1.40 eV. Within 1.5 eV of the Fermi level it is lowest (0.73) at +0.05 eV.", "The remaining notes are on the crystal's structure and ground state.", "The magnetic order is undecided, since the lowest states are too close to rank with confidence."]}, "run_times": {"this_property": ["Our DFT code, r²SCAN single point with density of states (24 atoms, 192 k-points, 675-point k-mesh for the density of states, spin-polarised): 2.1 min on 16 vCPUs (AMD EPYC)."]}}